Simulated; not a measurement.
{"material": "amorphous Al₈₅La₁₅ oxide", "family": "amorphous high-κ oxides", "design": {"base": "Al", "second": "La", "second_percent": 15, "third": null, "third_percent": 0, "fourth": null, "fourth_percent": 0, "nitrogen": 0}, "nominal_atomic_percent": {"Al": 34.0, "La": 6.0, "O": 60.0}, "method": "One cell of this glass, which learned potentials quenched from the melt and DFT then relaxed. One cell's values scatter about the glass's. Springs kept the hot anions from pairing. So fast a quench leaves more disorder than a real glass has, and the composition may really crystallise or unmix. VASP then calculated the cells in r²SCAN+rVV10 at one k-point, without spin. A cell counts as relaxed if no force is over 0.15 eV/Å. A learned potential proposes how the ions follow a strain or a field, and directions in which it slides are pinned. That can leave one cell's modulus a fifth too high. The moduli are Voigt's averages, an upper bound. Neighbours are counted within 1.32 times the cation's usual distance to its three nearest anions, and their means are over the cations. The mean bond length averages each kind of bond's median. The formation energy is from the elements' crystals and molecules, whose runs had their own cutoff and k-meshes, with no correction. The electrons' responses are plain r²SCAN's. The spectrum is of independent electrons on a finer mesh, with the empty bands raised by HSE06's shift. Tauc's line is fitted where α is 30,000 to 200,000 per cm, and no gap is given where it ends well below the cells' lowest transitions. The index is at 633 nm, from ε∞ in a finite field, with that spectrum's dispersion.", "check_against_measurements": {"summary": "Against measurements on dense films and bulk glasses of oxides and oxynitrides, this method's mean error, and its root-mean-square error in a change, were: density 1% low and 5% (45 cases); Young's modulus 18% low and 21% (29 cases); index 1% high and 3% (34 cases); dielectric constant κ 3% low and 37% (76 cases); Tauc gap 13% low and 23% (31 cases, and 1 with no value). Over amorphous materials of all sorts, they were 1% high and 2% for 50 bond lengths, and 1% high and 13% for 53 coordination numbers. No formation energy or thermal conductivity was compared.", "properties": {"density": {"bar": "met", "least_change_taken_as_resolved": "12%"}, "Young's modulus": {"bar": "missed, with an error in a change of 21% (23% among films), against a bar of 11% and 64% for predicting no change", "least_change_taken_as_resolved": "26%"}, "refractive index": {"bar": "missed, with an error in a change of 4.1% among films, against a bar of 3.5% and 19% for predicting no change", "least_change_taken_as_resolved": "7%"}, "dielectric constant κ": {"bar": "missed, with an error in a change of 37% (45% among films), against a bar of 15% and 90% for predicting no change", "least_change_taken_as_resolved": "57%"}, "Tauc gap": {"bar": "missed, with an error in a change of 23%, against a bar of 9% and 39% for predicting no change", "least_change_taken_as_resolved": "26%"}, "mean bond length": {"bar": "missed, with an error in a change of 2.7% among films, against a bar of 2% and 22% for predicting no change", "least_change_taken_as_resolved": "4%"}, "mean coordination number": {"bar": "missed, with an error in a change of 13% (15% among films), against a bar of 10% and 69% for predicting no change", "least_change_taken_as_resolved": "17%"}}}, "atoms_in_the_cell": {"Al": 34, "La": 6, "O": 60}, "density_g_per_cm3": 3.731, "youngs_modulus_gpa": 122.792, "mean_coordination": 4.775, "mean_bond_length_angstrom": 1.944, "formation_energy_ev_per_atom": -3.313, "bulk_modulus_gpa": 100.012, "shear_modulus_gpa": 47.397, "failures": [], "structure_from_the_learned_potential": {"cubic_cell_side_angstrom": 10.646, "positions_angstrom": {"Al": [[1.784, 9.449, 5.039], [3.638, 2.284, 9.559], [0.42, 9.92, 2.132], [5.932, 1.812, 8.366], [9.354, 8.438, 6.069], [1.839, 4.709, 4.07], [8.658, 5.732, 7.761], [4.045, 7.571, 0.501], [0.59, 7.279, 8.278], [4.913, 3.457, 6.222], [10.501, 6.359, 3.099], [10.392, 3.768, 2.643], [6.806, 8.346, 10.073], [7.283, 0.577, 0.216], [3.572, 2.699, 4.179], [8.955, 3.469, 9.59], [2.729, 7.736, 3.304], [2.17, 2.043, 1.837], [6.816, 10.401, 4.894], [2.31, 4.551, 7.284], [6.236, 7.43, 7.244], [1.658, 1.92, 5.939], [0.27, 10.269, 7.229], [7.596, 10.269, 7.817], [3.668, 6.516, 5.824], [8.704, 1.062, 2.66], [5.91, 7.803, 4.067], [6.144, 3.132, 0.726], [10.616, 2.174, 8.069], [5.259, 4.775, 3.448], [8.745, 8.583, 3.386], [10.581, 0.858, 10.615], [7.982, 5.989, 4.92], [9.975, 8.105, 0.322]], "La": [[7.602, 5.899, 1.349], [4.57, 10.435, 1.781], [8.321, 2.594, 5.647], [3.452, 9.526, 8.152], [1.191, 4.998, 10.444], [4.854, 5.288, 9.183]], "O": [[5.594, 4.474, 1.669], [10.547, 1.279, 6.4], [3.248, 6.134, 10.632], [5.405, 3.332, 4.544], [7.683, 3.698, 0.107], [1.271, 8.854, 7.92], [2.866, 8.044, 5.077], [8.36, 7.746, 10.499], [0.445, 0.61, 8.825], [6.98, 6.172, 8.19], [9.848, 5.243, 1.74], [2.16, 0.129, 6.136], [8.859, 0.972, 0.814], [1.206, 3.158, 7.222], [6.526, 9.707, 0.457], [8.898, 2.643, 8.013], [1.746, 9.335, 3.201], [9.528, 10.166, 2.97], [3.107, 1.661, 0.396], [4.745, 6.425, 4.297], [6.611, 8.849, 8.315], [1.68, 5.931, 8.154], [7.194, 0.8, 9.11], [0.83, 0.934, 1.608], [0.034, 4.807, 4.04], [0.387, 7.161, 10.028], [7.389, 0.996, 3.839], [8.176, 9.267, 4.997], [2.946, 3.773, 8.971], [8.45, 4.908, 6.194], [10.5, 2.666, 10.024], [5.455, 9.492, 4.265], [1.298, 3.569, 1.824], [3.442, 1.456, 2.963], [6.849, 7.22, 5.617], [6.775, 0.462, 6.528], [9.475, 5.056, 9.128], [7.204, 7.862, 2.844], [4.488, 7.472, 7.189], [4.216, 4.942, 6.885], [3.471, 4.316, 3.414], [1.686, 2.799, 4.387], [9.69, 7.124, 7.287], [9.173, 9.688, 7.472], [0.187, 9.203, 5.608], [1.644, 6.411, 3.043], [4.32, 1.075, 8.454], [9.311, 2.576, 3.2], [6.222, 1.5, 1.254], [5.707, 7.1, 10.612], [3.746, 9.125, 10.387], [4.049, 8.013, 2.208], [10.015, 7.858, 2.134], [2.234, 5.419, 5.646], [3.512, 2.432, 5.982], [7.106, 5.227, 3.638], [0.003, 9.695, 0.397], [6.251, 3.046, 7.213], [5.339, 2.936, 9.786], [9.343, 7.102, 4.423]]}}, "structure_relaxed_by_dft": {"cubic_cell_side_angstrom": 10.645, "positions_angstrom": {"Al": [[1.783, 9.451, 5.04], [3.632, 2.276, 9.557], [0.409, 9.908, 2.136], [5.929, 1.788, 8.353], [9.352, 8.445, 6.071], [1.842, 4.711, 4.063], [8.659, 5.726, 7.76], [4.058, 7.552, 0.511], [0.582, 7.272, 8.271], [4.913, 3.462, 6.226], [10.509, 6.372, 3.113], [10.384, 3.779, 2.639], [6.813, 8.342, 10.075], [7.29, 0.577, 0.215], [3.574, 2.7, 4.179], [8.953, 3.467, 9.588], [2.74, 7.74, 3.314], [2.163, 2.042, 1.842], [6.809, 10.403, 4.904], [2.316, 4.545, 7.282], [6.241, 7.43, 7.246], [1.654, 1.924, 5.937], [0.277, 10.274, 7.215], [7.601, 10.267, 7.822], [3.67, 6.518, 5.829], [8.689, 1.075, 2.66], [5.908, 7.799, 4.057], [6.14, 3.127, 0.729], [10.616, 2.172, 8.066], [5.253, 4.78, 3.442], [8.744, 8.593, 3.384], [10.592, 0.855, 10.616], [7.979, 5.993, 4.915], [9.985, 8.103, 0.327]], "La": [[7.6, 5.894, 1.348], [4.567, 10.43, 1.781], [8.321, 2.601, 5.651], [3.432, 9.51, 8.191], [1.2, 4.996, 10.433], [4.879, 5.261, 9.188]], "O": [[5.589, 4.48, 1.658], [10.537, 1.285, 6.393], [3.256, 6.127, 10.618], [5.397, 3.341, 4.546], [7.667, 3.711, 0.087], [1.259, 8.847, 7.904], [2.864, 8.045, 5.086], [8.366, 7.744, 10.512], [0.452, 0.61, 8.82], [6.984, 6.169, 8.189], [9.845, 5.268, 1.747], [2.139, 0.136, 6.146], [8.865, 0.983, 0.811], [1.202, 3.157, 7.219], [6.533, 9.705, 0.457], [8.897, 2.643, 8.01], [1.752, 9.334, 3.201], [9.512, 10.177, 2.967], [3.092, 1.657, 0.396], [4.736, 6.425, 4.296], [6.626, 8.84, 8.32], [1.67, 5.925, 8.14], [7.196, 0.795, 9.112], [0.83, 0.927, 1.62], [0.04, 4.811, 4.037], [0.397, 7.165, 10.022], [7.391, 1.002, 3.859], [8.167, 9.263, 5.001], [2.948, 3.766, 8.96], [8.444, 4.909, 6.188], [10.5, 2.663, 10.018], [5.458, 9.492, 4.256], [1.286, 3.568, 1.815], [3.449, 1.458, 2.959], [6.842, 7.214, 5.615], [6.761, 0.459, 6.542], [9.485, 5.051, 9.122], [7.206, 7.867, 2.836], [4.492, 7.48, 7.19], [4.222, 4.951, 6.891], [3.468, 4.311, 3.393], [1.688, 2.794, 4.377], [9.681, 7.125, 7.282], [9.179, 9.692, 7.473], [0.179, 9.21, 5.593], [1.652, 6.416, 3.057], [4.31, 1.059, 8.453], [9.301, 2.588, 3.197], [6.24, 1.5, 1.268], [5.711, 7.093, 10.603], [3.753, 9.115, 10.413], [4.063, 8.004, 2.215], [10.049, 7.885, 2.145], [2.249, 5.407, 5.641], [3.505, 2.443, 5.987], [7.088, 5.244, 3.635], [0.003, 9.698, 0.39], [6.242, 3.049, 7.225], [5.332, 2.91, 9.79], [9.337, 7.104, 4.414]]}}, "run_times": ["melt and quench on the learned potential PET-MAD-S 1.6 (with VASP's single points, to correct its pressure), 6 runs (100 atoms): 4,540 to 6,513 s each on 4 vCPUs (AMD EPYC).", "r²SCAN+rVV10 relaxation in VASP, 6 runs (100 atoms): 309 to 409 s each on 16 vCPUs (AMD EPYC).", "r²SCAN response to a field in VASP, 4 runs (100 atoms): 973 to 1,823 s each on 16 vCPUs (AMD EPYC, Intel Xeon).", "r²SCAN+rVV10 force constants in VASP, 4 runs (100 atoms): 557 to 978 s each on 16 vCPUs (AMD EPYC).", "r²SCAN+rVV10 elastic constants in VASP, 6 runs (100 atoms): 848 to 1,261 s each on 16 vCPUs (AMD EPYC).", "HSE06 levels in VASP, 4 runs (100 atoms): 138 to 303 s each on 16 vCPUs (AMD EPYC).", "r²SCAN optical spectrum in VASP, 4 runs (100 atoms): 475 to 890 s each on 16 vCPUs (AMD EPYC, Intel Xeon)."]}